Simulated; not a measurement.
{"formula": "Cu3PS4", "space_group": "Pmn2_1", "property": "spin–orbit splittings at the band edges", "method": {"name": "r²SCAN with spin–orbit coupling", "program": "dft", "known_error": "In our tests on 11 semiconductors with no atom heavier than tellurium, r²SCAN's split-off energies were typically 5% under the measured ones (in Carrier and Wei, arXiv:cond-mat/0403409), while its gaps are usually too narrow, and its spin splittings have had only one test against measurement (Sakano et al., arXiv:1205.3005)."}, "notes": ["The bands, and so the gap, were made self-consistent with spin–orbit coupling, with no atom moved.", "Coordinates of k are in the reciprocal axes of the conventional cell.", "The remaining notes are on the crystal's structure and ground state.", "r²SCAN puts Cu's and Ag's filled d levels too high, so such a compound's gap is typically 0.6 to 1.1 eV too narrow, and can close."], "values": {"r²SCAN_gap_without_the_coupling_eV": 1.39, "r²SCAN_gap_with_the_coupling_eV": 1.38, "valence_top_at": "zone-boundary point k = (0, 0.5, 0)", "conduction_bottom_at": "near k = (0, 0, 0.39)", "valence_spin_splitting_meV": 0, "valence_spin_splitting_coefficient_α_eV_Å": "under 0.05", "conduction_spin_splitting_meV": 0}, "structure": {"cell": {"a": 7.219, "b": 6.291, "c": 6.039}, "sites": [["Cu", "2a", 0, 0.1514, 0], ["Cu", "4b", 0.247, 0.3248, 0.4923], ["P", "2a", 0, 0.8256, 0.5026], ["S", "2a", 0, 0.1355, 0.6231], ["S", "2a", 0, 0.8213, 0.1581], ["S", "4b", 0.2372, 0.668, 0.6182]], "relaxed_in": "r²SCAN", "starting_structure": "a measured one from the Crystallography Open Database"}, "ground_state": {"method": "r²SCAN", "program": "dft", "energy_above_hull_meV_per_atom": 0, "magnetic_order": "none"}, "notes_on_the_results": {"notes": ["Without the coupling, neither edge is a threefold level that lies clear of the other bands, so no split-off energy is given.", "Spins at the valence edge: the band's two branches lie within 1 meV of each other. Near the zone-boundary point k = (0, 0.5, 0) they have no splitting that is linear in k, or one with a coefficient under 0.05 eV Å.", "Spins at the conduction edge: the band's two branches lie within 1 meV of each other. The edge lies 0.114 Å⁻¹ from the zone-boundary point k = (0, 0, 0.5), where time reversal makes them meet, and 45 meV lower than the band there. That is more than the splitting, so the edge has been moved by something else, and no Rashba coefficient describes it."]}, "run_times": {"this_property": ["r²SCAN+SOC single point with band energies (16 atoms, 36 k-points, with a search for the band edges): 5.3 min on 16 vCPUs (AMD EPYC)."]}}